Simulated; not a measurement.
{"formula": "Tl3Ga9O2S13", "space_group": "P-6", "property": "refractive index and optical absorption", "method": {"name": "r²SCAN by independent particles, moved to HSE06's gap, without excitons, local fields, phonons or spin–orbit coupling", "program": "dft", "known_error": "In our tests on 54 crystals with direct gaps over 1.2 eV, it missed the refractive index measured below the gap by 3% on average, while Abbe numbers were about a quarter too high, and absorption near the edge was often only half the measured."}, "notes": ["If p, d or f levels of Tl form a band edge, spin–orbit coupling mixes them, which can brighten a weak or forbidden transition, though not one that parity forbids, and can shrink the spread between polarisations.", "The onsets share the error of HSE06's gap. In our tests on 56 compounds of Tl, Pb or Bi, HSE06 without spin–orbit coupling missed the measured gap by 0.5 eV on average, and was usually too wide.", "The remaining notes are on the crystal's structure and ground state.", "The gap in r²SCAN is typically 20 to 30% too narrow, by our tests.", "With spin–orbit coupling a gap in r²SCAN is usually too narrow, so it needn't be nearer the real one than the gap without."], "caution": "Some of these results are doubtful; see the notes after them.", "structure": {"cell": {"a": 9.643, "c": 7.443}, "sites": [["Tl", "1a", 0, 0, 0], ["Tl", "1b", 0, 0, 0.5], ["Tl", "1c", "1/3", "2/3", 0], ["Ga", "3k", 0.072, 0.4566, 0.5], ["Ga", "6l", 0.4421, 0.2458, 0.2348], ["O", "2i", "2/3", "1/3", 0.2361], ["S", "1d", "1/3", "2/3", 0.5], ["S", "3j", 0.3616, 0.3337, 0], ["S", "3k", 0.3852, 0.3388, 0.5], ["S", "6l", 0.0222, 0.3176, 0.2453]], "relaxed_in": "r²SCAN", "starting_structure": "a calculated one from the Materials Project"}, "values": {"refractive_index_at_long_wavelengths": 2.35, "electronic_permittivity": 5.51, "refractive_index_at_589_nm": 2.47, "refractive_index_at_589_nm_by_polarisation": {"across c": 2.46, "along c": 2.48}, "birefringence_at_long_wavelengths": 0.023, "birefringence_at_589_nm": 0.021, "abbe_number": 15, "onset_of_direct_absorption_at_1_per_μm_eV": 3.24, "onset_above_band_gap_eV": 0.24, "onset_of_direct_absorption_at_10_per_μm_eV": 3.99, "direct_absorption_at_589_nm_per_μm": 0, "efficiency_of_an_ideal_solar_cell_0.5_μm_thick_by_direct_absorption_percent": 2.8}, "ground_state": {"method": "r²SCAN", "program": "dft", "energy_above_hull_meV_per_atom": 7, "magnetic_order": "none"}, "notes_on_the_results": {"notes": ["Every transition is moved up by 0.47 eV, which makes the least direct gap 3.02 eV, as in HSE06. That is also its band gap, to within 0.02 eV.", "The transition across r²SCAN's least direct gap, at K, is weak: its Kane energy 2|p|²/m is 0.05 eV, as a mean over polarisations (0.00 across c and 0.15 along c). The first transition at that point whose mean Kane energy is 1 eV or more lies 0.97 eV higher.", "Some polarisation reaches 1 per μm at 3.16 eV, and at 3.25 eV all of them do, a spread of 0.09 eV. By axis, it is first reached at 3.25 eV across c and 3.16 eV along c. In between, the strongest absorption falls back to 1.6 per μm, at 3.24 eV.", "Up to 10 eV, the mean ε₂, smoothed by 0.1 eV, has a peak of 9.5 at 5.8 eV.", "Sunlight (AM1.5G) offers 1.9 mA/cm² above the band gap of 3.00 eV, of which a film 500 nm thick on a mirror, with no reflection at its front, absorbs 1.1. With only the radiative loss of a perfect absorber with that gap, a film's efficiency would be 2.8%.", "Spin–orbit coupling, which is left out, narrows the least direct gap by 0.20 eV, and may move the onsets by as much."]}, "run_times": {"this_property": ["HSE06 single point with band energies (27 atoms, 3×3×3 k-mesh, bands at 5 k-points): 1.9 min on 16 vCPUs (AMD EPYC).", "r²SCAN single point with independent-particle optics (27 atoms, 36 k-points, 235 bands, k·p interpolation between the k-points): 2.0 min on 4 vCPUs (AMD EPYC).", "r²SCAN single point with independent-particle optics (27 atoms, 36 k-points, 1 k-point for the optics, 51 empty bands): 61 s on 4 vCPUs (AMD EPYC).", "Together these used 43 vCPU-minutes."]}}